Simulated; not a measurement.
{"formula": "Ba3Po2Se", "space_group": "P-3m1", "property": "relaxed structure and formation energy", "method": {"name": "r²SCAN+rVV10", "program": "our DFT code", "known_error": "On compounds with a large volume per atom in our tests, it missed measured formation enthalpies by 0.06 eV per atom and volumes by 1.7% on average."}, "notes": ["A learned potential took the relaxation's first steps, and DFT finished it. No distortion of lower symmetry was looked for, except any that an order of spins or orbitals brings, so the crystal may be unstable against one.", "The values with spin–orbit coupling rest on a further run, with no atom moved. All the others leave it out. In our tests on six compounds, our DFT code and VASP differed by 0.01 eV per atom on average in the coupling's effect on the formation energy.", "The hull is built from a list of measured and predicted phases of these elements, in the same method. Most of those were relaxed by a learned potential and then loosely by DFT, which in a few left the potential's cell as it was.", "Without spin–orbit coupling, which lowers free atoms of Tl, Pb, Bi and Po, the cohesive energy is too high.", "The density takes Po's mass number as 209.", "A label such as Ba1 counts that element's sites, in the structure's order.", "Our list of phases has no other structure of this formula, so none was compared.", "Nearly all the compounds of Po from which the hull is built are copies of like elements' compounds, so a missing competing phase is likelier than usual.", "Polonium has no stable isotope, so this crystal is radioactive.", "Without spin–orbit coupling, the gap in r²SCAN+rVV10 of a compound of Pb, Bi or Po can be far wider than the real one, as it is in PbTe and Bi₂Te₃.", "With spin–orbit coupling a gap in r²SCAN+rVV10 is usually too narrow, so it needn't be nearer the real one than the gap without."], "values": {"formation_energy_eV_per_atom": -2.023, "energy_above_hull_meV_per_atom": 19, "cohesive_energy_eV_per_atom": 4.4, "band_gap_eV": 1.7, "gap_is_direct": false, "least_direct_gap_eV": 2.1, "density_g_per_cm3": 5.96, "volume_Å3_per_atom": 42.2, "magnetic_order": "none", "formation_energy_with_spin_orbit_eV_per_atom": -1.957, "band_gap_with_spin_orbit_eV": 1.04, "least_direct_gap_with_spin_orbit_eV": 1.57, "dimensions_of_bonding": 3, "is_polar": false, "nearest_neighbours_Å": {"Ba–Se": 3.36, "Ba–Po": 3.54}, "neighbours": {"Ba1": "6 Po at 3.54 Å [octahedron]", "Ba2": "3 Se at 3.36 Å and 3 Po at 3.54 Å", "Po": "6 Ba at 3.54 Å [octahedron]", "Se": "6 Ba at 3.36 Å [SeBa₆ octahedron, angles 86 to 94°]"}, "lowest_mixture_of_other_formulas": [{"formula": "BaPo", "space_group": "Fm-3m", "share_of_atoms": 0.667, "formation_energy_eV_per_atom": -1.865, "structure_is_by_analogy": true}, {"formula": "BaSe", "space_group": "Fm-3m", "share_of_atoms": 0.333, "formation_energy_eV_per_atom": -2.395, "structure_is_from": "the Materials Project"}], "energy_above_that_mixture_meV_per_atom": 19}, "structure": {"cell": {"a": 4.916, "c": 12.101}, "sites": [["Ba", "1a", 0, 0, 0], ["Ba", "2d", "1/3", "2/3", 0.3506], ["Po", "2d", "1/3", "2/3", 0.8249], ["Se", "1b", 0, 0, 0.5]], "relaxed_in": "r²SCAN+rVV10", "before_relaxation": {"source": "a guess, made by putting other elements into another crystal's structure, with its cell estimated from like compounds, by learned potentials and a fit to DFT's volumes", "space_group": "P-3m1", "cell": {"a": 4.944, "c": 12.146}, "sites": [["Ba", "1a", 0, 0, 0], ["Ba", "2d", "1/3", "2/3", 0.3502], ["Po", "2d", "1/3", "2/3", 0.8248], ["Se", "1b", 0, 0, 0.5]]}}, "notes_on_the_results": {"notes": ["Through its 3 Se, Ba2 shares edges with 3 Ba, and corners with 9 Ba (Ba–Se–Ba 94 to 180°). That count leaves out Po.", "The formation energy is relative to bcc Ba, simple cubic Po and trigonal Se.", "The relaxed crystal is itself among the listed phases, one built by analogy with a form of Ba₃Te₂Se.", "No moments survive from a start with parallel spins.", "The band gap is indirect, from Γ to M. The least direct gap lies at M."]}, "run_times": {"relaxation_and_ground_state": ["The learned potential PET-MAD, first guess at the structure, which DFT may not use (6 atoms): 11 s on 4 vCPUs (AMD EPYC).", "Our DFT code, r²SCAN+rVV10 single point, 2 runs (6 atoms): 11 s (36 k-points) and 38 s (50 k-points, spin-polarised) on 4 vCPUs (Intel Xeon).", "Our DFT code, r²SCAN+rVV10 relaxation (6 atoms, 50 k-points, 6 steps): 71 s on 4 vCPUs (Intel Xeon).", "Our DFT code, r²SCAN+rVV10 relaxation (6 atoms, 144 k-points, 3 steps): 10 s on 16 vCPUs (AMD EPYC).", "Our DFT code, r²SCAN+rVV10 single point with band energies, 2 runs (6 atoms, 50 k-points): 12 s (bands at 20 k-points) and 20 s (bands at 51 k-points) on 4 vCPUs (Intel Xeon).", "Our DFT code, r²SCAN+rVV10+SOC single point with band energies (6 atoms, 36 k-points, bands at 8 k-points): 55 s on 4 vCPUs (Intel Xeon).", "Our DFT code, r²SCAN+rVV10+SOC single point with band energies (6 atoms, 36 k-points, with a search for the band edges over many further k-points): 2.7 min on 16 vCPUs (Intel Xeon).", "Together these used 60 vCPU-minutes."]}}